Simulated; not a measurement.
{"formula": "Li3MnTi2S6", "space_group": "C2/m", "property": "refractive index and optical absorption", "method": {"name": "r²SCAN by independent particles, moved to HSE06's gap, without excitons, local fields, phonons or spin–orbit coupling", "program": "dft", "known_error": "We have no test on magnets, and in our tests on 54 other crystals with direct gaps over 1.2 eV, it missed the refractive index measured below the gap by 3% on average."}, "notes": ["HSE06 can hold up moments and open a false gap in a compound that is really a metal, as many with one d electron or a mixed valence are.", "The onsets share the error of HSE06's gap. In our tests on 44 magnetic insulators of 3d metals, HSE06 missed the measured gap, mostly an edge of absorption, by 0.7 eV on average, and was usually too wide.", "The remaining notes are on the crystal's structure and ground state.", "r²SCAN can choose the wrong magnetic order, or give one to a crystal that really has none."], "caution": "Some of these results are doubtful; see the notes after them.", "structure": {"cell": {"a": 6.19, "b": 10.656, "c": 6.373, "beta": 108.6}, "sites": [["Li", "2a", 0, 0, 0], ["Li", "4g", 0, 0.3287, 0], ["Mn", "2d", 0, 0.5, 0.5], ["Ti", "4h", 0, 0.156, 0.5], ["S", "4i", 0.2384, 0, 0.7441], ["S", "8j", 0.2502, 0.3283, 0.7291]], "relaxed_in": "r²SCAN", "starting_structure": "a calculated one from the Alexandria database"}, "values": {"refractive_index_at_long_wavelengths": 2.96, "electronic_permittivity": 8.79, "refractive_index_at_589_nm": 2.72, "refractive_index_at_589_nm_by_polarisation": {"along b": 1.75, "perpendicular to the ab plane": 2.83, "along a": 3.39}, "birefringence_at_long_wavelengths": 0.63, "birefringence_at_589_nm": 1.645, "abbe_number": null, "onset_of_direct_absorption_at_1_per_μm_eV": 1.37, "onset_above_band_gap_eV": 0.26, "onset_of_direct_absorption_at_10_per_μm_eV": 1.59, "direct_absorption_at_589_nm_per_μm": 14, "efficiency_of_an_ideal_solar_cell_0.5_μm_thick_by_direct_absorption_percent": 27.4}, "ground_state": {"method": "r²SCAN", "program": "dft", "energy_above_hull_meV_per_atom": 9, "magnetic_order": "antiferromagnetic"}, "notes_on_the_results": {"notes": ["Every transition is moved up by 0.89 eV, which makes the least direct gap 1.18 eV, as in HSE06. The band gap in HSE06 is 1.11 eV, and without phonons nothing is absorbed between the two.", "The transition across r²SCAN's least direct gap is forbidden or nearly so: its Kane energy 2|p|²/m is under 0.01 eV. The first transition at that point whose mean Kane energy is 1 eV or more lies 2.53 eV higher.", "Some polarisation reaches 1 per μm at 1.18 eV, and at 1.64 eV all of them do, a spread of 0.45 eV. The first polarisation lies along b and the last nearly perpendicular to the ab plane, 90° apart. In between, the strongest absorption falls back to 0.96 per μm, at 1.29 eV.", "Up to 8 eV, the mean ε₂, smoothed by 0.1 eV, has peaks of 7.6 at 1.8 eV, 6.4 at 3.6 eV and 8.2 at 5.1 eV.", "Light of 589 nm lies above the direct gap, so the index there is the real part of a complex one, which we haven't tested and which can change fast with the wavelength. The mean index doesn't rise from 656 nm to 486, where it is 2.69 and 2.59, so it has no Abbe number.", "Sunlight (AM1.5G) offers 43.9 mA/cm² above the band gap of 1.11 eV, of which a film 500 nm thick on a mirror, with no reflection at its front, absorbs 36.5 by direct transitions. With only the radiative loss of a perfect absorber with that gap, a film's efficiency would be 27.4%. That is as uncertain as the absorption near the edge.", "The shift exceeds the gap that it corrects, so the strength of the absorption near the edge is uncertain. Where that absorption is strong, the index is uncertain too, even at long wavelengths. In a magnet one shift for all transitions is crude, and those within an ion's own shell, which colour many such crystals, are missing.", "The remaining notes are on the crystal's structure and ground state.", "Calculated moments can open a gap as narrow as this crystal's in one that is really a metal, as r²SCAN's do in TaSe₂, though a real gap may also be wider."]}, "run_times": {"this_property": ["HSE06 single point with band energies (24 atoms, 24 k-points, bands at 4 k-points, spin-polarised): 57 s on 16 vCPUs (Intel Xeon).", "r²SCAN single point with independent-particle optics (24 atoms, 256 k-points, 195 bands, k·p interpolation between the k-points, spin-polarised): 2.2 min on 16 vCPUs (Intel Xeon).", "r²SCAN single point with independent-particle optics (24 atoms, 256 k-points, 1 k-point for the optics, 59 empty bands, spin-polarised): 84 s on 16 vCPUs (Intel Xeon).", "Together these used 73 vCPU-minutes."]}}